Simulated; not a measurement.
{"formula": "NaTlZnCl4", "space_group": "P2_1/m", "property": "effective masses", "method": {"name": "r²SCAN+rVV10 without spin–orbit coupling or phonons, as the bare bands' conductivity masses, averaged over each edge's carriers at 300 K", "program": "The DFT code and BoltzTraP2 26.3.1", "known_error": "Without spin–orbit coupling, masses in compounds of Tl, Pb, Bi, Po or At can be far off, and in our tests on two lead chalcogenides were about four times the measured ones or more."}, "notes": ["A carrier's mass is the harmonic mean over directions.", "The distance to the next band is the least at one k-point, among the states within 0.1 eV of the edge.", "Spin–orbit coupling on its heavy atoms can change the masses markedly.", "Coordinates of k are in the reciprocal axes of the conventional cell.", "The remaining notes are on the crystal's structure and ground state.", "Without spin–orbit coupling, the gap in r²SCAN+rVV10 of a halide of Tl or Pb is typically about 10% too narrow.", "With spin–orbit coupling a gap in r²SCAN+rVV10 is usually too narrow, so it needn't be nearer the real one than the gap without."], "structure": {"cell": {"a": 6.572, "b": 6.839, "c": 8.453, "beta": 108.01}, "sites": [["Na", "2e", 0.2236, 0.25, 0.0569], ["Tl", "2e", 0.2446, 0.25, 0.5606], ["Zn", "2e", 0.7748, 0.25, 0.178], ["Cl", "2e", 0.551, 0.25, 0.9171], ["Cl", "2e", 0.5897, 0.25, 0.3622], ["Cl", "4f", -0.0069, 0.4954, 0.7785]], "relaxed_in": "r²SCAN+rVV10", "starting_structure": "a calculated one from the Alexandria database"}, "values": {"electron_mass_mₑ": 1.1, "electron_masses_by_direction_mₑ": {"along c": 0.7, "along b": 1.1, "normal to the bc plane": 2.7}, "electron_density_of_states_mass_mₑ": 2.2, "effective_density_of_conduction_states_at_300_K_per_cm3": 8.2e+19, "conduction_bottom_at": "near k = (0.5, 0.39, 0)", "distance_to_the_next_conduction_band_eV": 0.0, "hole_mass_mₑ": 1.2, "hole_masses_by_direction_mₑ": {"along c": 0.67, "normal to the bc plane": 1.7, "along b": 2.5}, "hole_density_of_states_mass_mₑ": 2.1, "effective_density_of_valence_states_at_300_K_per_cm3": 7.7e+19, "valence_top_at": "near k = (0, 0.3, 0.5)", "distance_to_the_next_valence_band_eV": 0.0}, "ground_state": {"method": "r²SCAN+rVV10", "program": "dft", "energy_above_hull_meV_per_atom": 20, "magnetic_order": "none"}, "run_times": {"this_property": ["r²SCAN+rVV10 single point with band energies, 6 runs (14 atoms, 24 k-points): from 7 s (bands at 48 k-points) to 35 s (bands at 192 k-points) on 16 vCPUs (Intel Xeon), summing to 2.0 min.", "r²SCAN+rVV10 single point with band energies (14 atoms, 24 k-points, bands at 1 k-point): 11 s on 4 vCPUs (Intel Xeon).", "BoltzTraP2, band interpolation and Boltzmann transport (14 atoms, 5 bands, 738 irreducible k-points): 27 s on 4 vCPUs (AMD EPYC).", "Together these used 35 vCPU-minutes."]}}